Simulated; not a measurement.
{"formula": "CsK2In3Br6", "space_group": "C2/m", "property": "refractive index and optical absorption", "method": {"name": "r²SCAN+rVV10 by independent particles, moved to HSE06's gap, without excitons, local fields, phonons or spin–orbit coupling", "program": "dft", "known_error": "In our tests on 54 crystals with direct gaps over 1.2 eV, it missed the refractive index measured below the gap by 3% on average, while Abbe numbers were about a quarter too high, and absorption near the edge was often only half the measured."}, "notes": ["The onsets share the error of HSE06's gap. In our tests on 31 oxides and halides of Zn, Cd, Ga, In, Ge, Sn or Sb, HSE06's gap was nearly always narrower than the measured one, by 0.55 eV on average.", "Coordinates of k are in the reciprocal axes of the conventional cell.", "The remaining notes are on the crystal's structure and ground state.", "The gap of a halide in r²SCAN+rVV10 is typically 25 to 35% too narrow, by our tests."], "caution": "The crystal's structure or ground state is in some doubt; see the notes after the results.", "values": {"refractive_index_at_long_wavelengths": 2.05, "electronic_permittivity": 4.19, "refractive_index_at_589_nm": 2.15, "refractive_index_at_589_nm_by_polarisation": {"at 7° from c": 2.11, "nearly perpendicular to the bc plane": 2.16, "along b": 2.17}, "birefringence_at_long_wavelengths": 0.051, "birefringence_at_589_nm": 0.054, "abbe_number": 14, "onset_of_direct_absorption_at_1_per_μm_eV": 3.52, "onset_above_band_gap_eV": 0.41, "onset_of_direct_absorption_at_10_per_μm_eV": 3.82, "direct_absorption_at_589_nm_per_μm": 0, "efficiency_of_an_ideal_solar_cell_0.5_μm_thick_by_direct_absorption_percent": 1.1}, "structure": {"cell": {"a": 18.51, "b": 5.239, "c": 8.485, "beta": 78.61}, "sites": [["Cs", "2a", 0, 0, 0], ["K", "4i", 0.345, 0, 0.572], ["In", "2c", 0, 0, 0.5], ["In", "4i", 0.3348, 0, 0.0901], ["Br", "4i", 0.1676, 0, 0.6693], ["Br", "4i", 0.174, 0, 0.1742], ["Br", "4i", 0.498, 0, 0.7238]], "relaxed_in": "r²SCAN+rVV10", "starting_structure": "a calculated one from the Alexandria database"}, "ground_state": {"method": "r²SCAN+rVV10", "program": "dft", "energy_above_hull_meV_per_atom": 54, "magnetic_order": "none"}, "notes_on_the_results": {"notes": ["Every transition is moved up by 0.50 eV, which makes the least direct gap 3.40 eV, as in HSE06. The band gap in HSE06 is 3.11 eV, and without phonons nothing is absorbed between the two.", "The transition across r²SCAN+rVV10's least direct gap, at a point near k = (1, 0.33, 0), is weak: its Kane energy 2|p|²/m is 0.06 eV, as a mean over polarisations. The first transition at that point whose mean Kane energy is 1 eV or more lies 1.03 eV higher.", "Some polarisation reaches 1 per μm at 3.46 eV, and at 3.77 eV all of them do, a spread of 0.31 eV. The first polarisation lies perpendicular to the bc plane and the last at 9° from c, 81° apart.", "Up to 10 eV, the mean ε₂, smoothed by 0.1 eV, has a peak of 7.7 at 5.2 eV.", "Sunlight (AM1.5G) offers 1.3 mA/cm² above the band gap of 3.11 eV, of which a film 500 nm thick on a mirror, with no reflection at its front, absorbs 0.4 by direct transitions. With only the radiative loss of a perfect absorber with that gap, a film's efficiency would be 1.1%.", "The remaining notes are on the crystal's structure and ground state.", "The crystal's relaxation moved far from the starting structure."]}, "run_times": {"this_property": ["HSE06 single point with band energies (12 atoms, 30 k-points, bands at 7 k-points): 26 s on 16 vCPUs (Intel Xeon).", "r²SCAN+rVV10 single point with independent-particle optics (12 atoms, 48 k-points, 124 bands, k·p interpolation between the k-points): 1.9 min on 4 vCPUs (Intel Xeon).", "r²SCAN+rVV10 single point with independent-particle optics (12 atoms, 48 k-points, 1 k-point for the optics, 29 empty bands): 60 s on 4 vCPUs (Intel Xeon).", "Together these used 19 vCPU-minutes."]}}